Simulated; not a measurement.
{"formula": "BiMg2O2(PO4)", "space_group": "Cmcm", "property": "elastic stiffness", "method": {"name": "r²SCAN, from the stresses under strains of about 1% with the atoms relaxed, at 0 K", "program": "dft", "known_error": "In our tests of r²SCAN on semiconductors and insulators without moments, the bulk modulus was typically 6% from the measured one (167 crystals), and the shear modulus 4%, mostly too high (57)."}, "notes": ["The constants are the independent ones, in Voigt's notation, with x along a and y in the plane of a and b.", "The first three moduli are a polycrystal's, as Hill's means of Reuss's and Voigt's bounds, and they give the sound speeds and the Debye temperature. The hydrostatic bulk modulus is a single crystal's, in the limit of zero pressure. The minimum conductivity is Cahill's estimate of what vibrations alone would carry in the same solid fully disordered, at high temperature, and isn't the crystal's.", "An elastically stable crystal can still have unstable vibrations.", "The values leave out spin–orbit coupling.", "The remaining notes are on the crystal's structure and ground state.", "With spin–orbit coupling a gap in r²SCAN is usually too narrow, so it needn't be nearer the real one than the gap without."], "structure": {"cell": {"a": 7.802, "b": 11.939, "c": 5.285}, "sites": [["Bi", "4c", 0, 0.0969, 0.25], ["Mg", "8g", 0.1954, 0.4037, 0.25], ["P", "4c", 0, 0.698, 0.25], ["O", "8e", 0.1712, 0, 0], ["O", "8f", 0, 0.3764, 0.5079], ["O", "8g", 0.1622, 0.7691, 0.25]], "relaxed_in": "r²SCAN", "starting_structure": "a calculated one from the Materials Project"}, "values": {"bulk_modulus_GPa": 97.3, "shear_modulus_GPa": 49.5, "young_modulus_GPa": 127, "poisson_ratio": 0.28, "elastically_stable": true, "elastic_constants_GPa": {"C11": 193, "C12": 54.7, "C13": 56.6, "C22": 134, "C23": 41.8, "C33": 277, "C44": 32.1, "C55": 54.6, "C66": 32.2}, "density_g_per_cm3": 5.19, "hydrostatic_bulk_modulus_GPa": 93.4, "bulk_modulus_bounds_GPa": [93.4, 101], "shear_modulus_bounds_GPa": [45.2, 53.8], "universal_anisotropy_index": 1.0, "bulk_over_shear_modulus": 1.96, "young_moduli_along_x_y_z_GPa": [164, 116, 255], "linear_compressibilities_along_x_y_z_per_TPa": [2.97, 5.58, 2.16], "longitudinal_sound_speed_km_per_s": 5.61, "transverse_sound_speed_km_per_s": 3.09, "mean_sound_speed_km_per_s": 3.44, "debye_temperature_K": 444, "minimum_lattice_thermal_conductivity_W_per_m_K": 1.2}, "ground_state": {"method": "r²SCAN", "program": "dft", "energy_above_hull_meV_per_atom": 0, "magnetic_order": "none"}, "notes_on_the_results": {"notes": ["The remaining notes are on the crystal's structure and ground state.", "Without spin–orbit coupling, a wide gap in r²SCAN of an oxide of Bi is typically within about 10% of the measured edge of absorption."]}, "run_times": {"this_property": ["r²SCAN relaxation in a fixed cell for the elastic constants, 7 runs (20 atoms, 72 k-points): from 6 s (1 step) to 18 s (7 steps) on 16 vCPUs (AMD EPYC), summing to 94 s."]}}